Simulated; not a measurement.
{"fragment": "NH2", "formula": "H2N", "face": "θ-CuAl₂(001)", "about": "Part of a network of reactions for the thermal atomic layer deposition of CuAl2 on itself. The slab was cut from the crystal at rev-vdW-DF2's lattice (a = 6.044, c = 4.870 Å), and is 7.1 Å thick, with its lowest 55% of atoms held and Al outermost. In rev-vdW-DF2 it had the lowest surface energy of 29 endings of 9 low-index faces that aren't polar, each in its smallest cell, at chemical potentials midway between those of the film's equilibria with its two neighbouring solids. In rev-vdW-DF2's tests of this slab with Cl, CO and an adatom, a finer k-mesh than the energies' moved an energy of adsorption by up to 0.07 eV (5.8%), a wider cell (where the site was the same) by 0.02 eV (1.8%), and more held layers by 0.10 eV (8.0%), where the percentages are of those energies' mean size. The film is taken to be this form of the crystal, though it may grow in another, or be amorphous.", "method": "Plane-wave PAW DFT. rev-vdW-DF2 made the structures and vibrations, from starts that learned potentials proposed, and r²SCAN+rVV10, optB88-vdW and RPBE are single points on those structures. optB88-vdW is close kin to rev-vdW-DF2, so their agreement shows little, and RPBE has no dispersion, so it binds large fragments too weakly. A star marks what is adsorbed. Each fragment is alone in its cell on a clean face, where a film that grows is crowded and rough. Energies are electronic, with no zero-point energy unless they say so. The slab is Al64Cu24, with its lowest 48 atoms held, in a cell of 1.46 nm² by 22.5 Å, with a dipole correction. Its k-mesh is 3×3 for structures and 3×3 for energies, which are extrapolated from a Gaussian smearing of 0.2 eV. Each energy had a search for lower electronic states. rev-vdW-DF2's also tested for a magnet, and the other methods have spin only where it found one. Free molecules and solids were relaxed in rev-vdW-DF2 too, in cells and meshes of their own, and each method has one cutoff for them and the slab. Atoms count as bonded within 1.22 times the sum of their covalent radii plus 0.1 Å, and hollows of different stacking aren't told apart. Wavenumbers are with the slab held still, so by the reduced mass the stretch of a bond to one of its atoms is too low, by up to about half where that atom is much the lighter.", "search": "The learned potential PET-MAD relaxed 32 starts, which were made by docking it at random sites. It then tried 16 changes to the lowest. Another learned potential relaxed 96 more starts. DFT relaxed 2 of the proposed structures.", "known_errors": ["Against 9 binding energies of H, O and small molecules on Ru, Rh and Ir, derived from measurements, the mean absolute error was 0.33 eV (29% of the mean size) in rev-vdW-DF2, 0.49 (43%) in r²SCAN+rVV10, 0.33 (29%) in optB88-vdW and 0.29 (25%) in RPBE. In rev-vdW-DF2, all of them were too strong. RPBE's error is mostly that of NH₃ and two alkanes, which it binds too weakly or not at all. In rev-vdW-DF2, 7 differences between them of over 0.2 eV (0.61 on average) were 25% off, and 100% had the right sign. So rev-vdW-DF2 missed our pass mark (0.2 eV and 25%, with differences under 50% off and 85% right in sign). Trends between faces are barely tested. No measured case had a halogen, a precursor or a large ligand, or was on Mo or a compound.", "A random 75 early fragments were searched again, about three times as hard and from another seed. In rev-vdW-DF2 that found a state over 0.1 eV lower (3% of a mean formation energy) in 6 of them, by at most 0.8 eV. The larger ones among them had had about 50 to 65 starts on PET-MAD, where later ones have 112."], "formation_energy_eV": {"reaction": "NH3(g) → NH2* + 0.5 H2(g)", "rev-vdW-DF2": -1.25, "r²SCAN+rVV10": -1.5, "optB88-vdW": -1.3, "RPBE": -0.85, "range": "0.65 eV, 53% of their mean size (0.25 eV without RPBE)", "signs": "agree"}, "in_rev-vdW-DF2": {"bonded": "N to 2 Al", "bonds_to_the_slab_Å": {"N1–Al(s)": [1.98, 1.98]}, "own_bonds_Å": {"N1–H2": 1.03, "N1–H3": 1.03}, "bader_charge_e": -0.9, "bader_charges_e": {"N1": -1.62, "H2": 0.36, "H3": 0.36}, "work_function_eV": {"clean": 4.06, "with_it": 3.74}, "largest_move_of_a_slab_atom_Å": 0.23, "wavenumbers_cm-1": "193 346 424 561 765 785 1484 3300 3385", "poses_and_their_eV_above_it_on_the_structures_mesh": [["N to 2 Al", 0.0], ["N to 2 Al", 0.28]], "structure_Å": "N1 0.00 0.00 1.30; H2 -0.59 0.59 1.91; H3 0.59 -0.59 1.91; Al(s) -1.04 -1.04 -0.03; Al(s) 1.04 1.04 -0.02"}, "run_times": ["a search for a fragment's poses with the learned potential PET-MAD (91 atoms): 140 s on 16 vCPUs (AMD EPYC).", "relaxations with a learned potential, and not DFT (91 atoms): 12 s on one shared H100.", "rev-vdW-DF2 relaxation of a slab, 3 runs (88 to 91 atoms): 45 to 127 s each on 16 vCPUs (AMD EPYC).", "rev-vdW-DF2 single point on a slab, with a search for lower electronic states, 3 runs (88 to 91 atoms): 23 to 263 s each on 16 vCPUs (AMD EPYC).", "r²SCAN+rVV10 single point on a slab, with a search for lower electronic states, 2 runs (88 to 91 atoms): 96 to 150 s each on 16 vCPUs (AMD EPYC).", "optB88-vdW single point on a slab, with a search for lower electronic states, 2 runs (88 to 91 atoms): 29 to 51 s each on 16 vCPUs (AMD EPYC).", "RPBE single point on a slab, with a search for lower electronic states, 2 runs (88 to 91 atoms): 28 to 51 s each on 16 vCPUs (AMD EPYC).", "rev-vdW-DF2 force constants of an adsorbate by finite differences in the DFT code (91 atoms): 399 s on 16 vCPUs (AMD EPYC)."]}